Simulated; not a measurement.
{"series": "Mn on Si's site in Si, at each charge, as a scatterer of heat", "what_changes": "the charge", "about": "These values are gathered from the members' own records, and the series may have further members that aren't given here. A pair of members is compared in the methods that have both. The methods disagree on it if two put it in opposite orders, each by more than any stated margin, and it's otherwise too close to tell if one is within that margin. Signs are counted likewise. A percentage is null where the mean size is within the margin. Agreement between methods doesn't show that they're right.", "quantities": [{"quantity": "the thermal resistivity that 1e20 defects per cm³ add at 300 K, in m K/kW", "methods_and_checks": ["Each value is from VASP's force constants in that method, our T-matrix for one defect, and phono3py's Boltzmann equation, with our own sum over the three lowest branches. HSE06 and PBEsol take part of their force constants from r²SCAN, so the three aren't independent. Scattering by free carriers is left out, and for dopants that give them the measured added resistivity is typically four times r²SCAN's. For other impurities r²SCAN's is typically off by a factor of 1.6, either way. Both missed our pass mark of 1.5. Defects nearly always lower the conductivity, so the tally of signs says little here."], "members": [{"member": "a charge of +1", "r²SCAN": 7.68, "HSE06": 8.05, "PBEsol": 8.19}, {"member": "a charge of 0", "note": "It's rough in every method, for a reason that its own record gives.", "r²SCAN": 21.1, "HSE06": 18.2, "PBEsol": 28.2}], "agreement": {"all methods": {"on_each_member's_sign": {"agree": 2, "disagree": 0}, "on_each_pair's_order": {"agree": 1, "disagree": 0}}, "HSE06 against r²SCAN": {"on_each_member's_sign": {"agree": 2, "disagree": 0}, "on_each_pair's_order": {"agree": 1, "disagree": 0}, "mean_difference": -1.27, "mean_absolute_difference_as_percent_of_the_mean_size": 11.4, "mean_absolute_difference_in_changes_between_members_as_percent_of_their_mean_size": 24.4}, "PBEsol against r²SCAN": {"on_each_member's_sign": {"agree": 2, "disagree": 0}, "on_each_pair's_order": {"agree": 1, "disagree": 0}, "mean_difference": 3.8, "mean_absolute_difference_as_percent_of_the_mean_size": 26.4, "mean_absolute_difference_in_changes_between_members_as_percent_of_their_mean_size": 49.1}}}, {"quantity": "the fall in the conductivity, as a mean over directions, at 300 K with 1e20 defects per cm³, in per cent", "methods_and_checks": ["Each value is from VASP's force constants in that method, our T-matrix for one defect, and phono3py's Boltzmann equation, with our own sum over the three lowest branches. HSE06 and PBEsol take part of their force constants from r²SCAN, so the three aren't independent. Scattering by free carriers is left out, and for dopants that give them the measured added resistivity is typically four times r²SCAN's. For other impurities r²SCAN's is typically off by a factor of 1.6, either way. Both missed our pass mark of 1.5. Defects nearly always lower the conductivity, so the tally of signs says little here."], "members": [{"member": "a charge of +1", "r²SCAN": 55.0, "HSE06": 57.4, "PBEsol": 51.1}, {"member": "a charge of 0", "note": "It's rough in every method, for a reason that its own record gives.", "r²SCAN": 77.0, "HSE06": 75.3, "PBEsol": 78.2}], "agreement": {"margin": 1.0, "all methods": {"on_each_member's_sign": {"agree": 2, "disagree": 0}, "on_each_pair's_order": {"agree": 1, "disagree": 0}}, "HSE06 against r²SCAN": {"on_each_member's_sign": {"agree": 2, "disagree": 0}, "on_each_pair's_order": {"agree": 1, "disagree": 0}, "mean_difference": 0.35, "mean_absolute_difference_as_percent_of_the_mean_size": 3.1, "mean_absolute_difference_in_changes_between_members_as_percent_of_their_mean_size": 18.6}, "PBEsol against r²SCAN": {"on_each_member's_sign": {"agree": 2, "disagree": 0}, "on_each_pair's_order": {"agree": 1, "disagree": 0}, "mean_difference": -1.35, "mean_absolute_difference_as_percent_of_the_mean_size": 3.9, "mean_absolute_difference_in_changes_between_members_as_percent_of_their_mean_size": 23.2}}}, {"quantity": "the guest's mean stiffness against being moved alone, as a change in per cent from that of the atom that it replaces", "methods_and_checks": ["Each value is from VASP's force constants in that method, our T-matrix for one defect, and phono3py's Boltzmann equation, with our own sum over the three lowest branches. HSE06 and PBEsol take part of their force constants from r²SCAN, so the three aren't independent. Scattering by free carriers is left out, and for dopants that give them the measured added resistivity is typically four times r²SCAN's. For other impurities r²SCAN's is typically off by a factor of 1.6, either way. Both missed our pass mark of 1.5."], "members": [{"member": "a charge of +1", "r²SCAN": -36.0, "HSE06": -48.0, "PBEsol": -24.0}, {"member": "a charge of 0", "note": "It's rough in every method, for a reason that its own record gives.", "r²SCAN": -33.0, "HSE06": -43.0, "PBEsol": -26.0}], "agreement": {"margin": 2.0, "all methods": {"on_each_member's_sign": {"agree": 2, "disagree": 0}, "on_each_pair's_order": {"agree": 0, "disagree": 0, "too_close_to_tell": 1}}, "HSE06 against r²SCAN": {"on_each_member's_sign": {"agree": 2, "disagree": 0}, "on_each_pair's_order": {"agree": 1, "disagree": 0}, "mean_difference": -11.0, "mean_absolute_difference_as_percent_of_the_mean_size": 31.9, "mean_absolute_difference_in_changes_between_members_as_percent_of_their_mean_size": 66.7}, "PBEsol against r²SCAN": {"on_each_member's_sign": {"agree": 2, "disagree": 0}, "on_each_pair's_order": {"agree": 0, "disagree": 0, "too_close_to_tell": 1}, "mean_difference": 9.5, "mean_absolute_difference_as_percent_of_the_mean_size": 27.5, "mean_absolute_difference_in_changes_between_members_as_percent_of_their_mean_size": 166.7}}}]}